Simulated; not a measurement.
{"molecule": "IrO4", "what": "The cross section and rate for the ionisation of iridium tetroxide by electrons, with its polarisability, in the gas", "formula": "IrO4", "about": "Each species is calculated as one molecule in vacuum, in its lowest form found. Molecules are chosen to fill series, and some have never been made.", "series": ["The ions of MO4, in the gas", "The ions of IrOₙ, in the gas"], "method": {"structure": "The lowest form found of the neutral, a doublet, from starts that the learned potential OrbMol-v2 proposed. It was relaxed in ωB97X-D3(BJ), in PySCF.", "cross_section": "The binary-encounter-Bethe (BEB) model of Kim and Rudd (Phys. Rev. A 50, 3954), a formula with no fitted constant, on the binding and kinetic energies of Hartree–Fock orbitals from PySCF 2.15.1. Those are in def2-TZVP. The level with the largest share (99%) of the orbital that ωB97X-D3(BJ)'s ion lacks is moved to ωB97M-V's vertical ionisation energy, as is any that lies above that, and the others keep Hartree–Fock's energies, which are often too deep. The rates depend strongly on those levels, so they're rougher than the peak. It's the total over all the ions that a collision gives, but leaves out excitation followed by autoionisation. Orbitals of like energies are listed together. Atoms beyond Ne have that basis uncontracted, and SBKJC core potentials, after Huo and Kim (Chem. Phys. Lett. 319, 576). Ionisation from those cores is left out.", "on_G₀W₀'s_levels": "The same sum, on ωB97X-D3(BJ)'s orbitals in that basis, with their binding energies from PySCF's G₀W₀ (density-fitted, by analytic continuation), and with no level moved. Each estimates a band of the photoelectron spectrum, without spin–orbit coupling, though beyond about 20 eV a real band often breaks up into satellites. Levels that DFT puts deeper than 40 eV only keep DFT's energies, and are marked so. A level's make-up is Löwdin's, in the free atoms' orbitals. Each spin has levels of its own, which only roughly stand for the ion's multiplets.", "dipole_and_polarisability": "ωB97M-V without its VV10 term, in PySCF, with all electrons in x2c-TZVPPall and diffuse functions. The polarisability is the electronic part alone, from the dipole in small static fields."}, "checks_against_measurements": ["On 1 measured peak cross section of a transition metal's compound, BEB on Hartree–Fock's levels is off by 0.30 Å² (2.0%), but that is too few to judge. BEB on G₀W₀'s levels is off by 9.7%.", "The rates, and the cross sections away from the peak, aren't checked.", "On 23 measured first photoelectron bands of transition metals' compounds (mostly closed shells), G₀W₀ is off by a mean of 0.25 eV (2.6%) and at most 0.7 eV, which passes the limit of 5% that was set beforehand. Their deeper levels aren't checked.", "On 16 measured polarisabilities (of hydrides, halides, three metallocenes and OsO4), ωB97M-V is off by a mean of 0.31 Å³ (3.6%), which passes the limit of 6% that was set beforehand, as do its trends. It had no case like this one, so this counts as unchecked."], "doubts": ["Some of these results are doubtful; see the notes after them."], "vertical_ionisation_energy_eV": {"ωB97M-V": 10.61, "PBE0-D3(BJ)": 10.39, "r²SCAN-D4": 9.93, "B2GP-PLYP-D3(BJ)": 9.08, "CCSD(T)": 9.61}, "Hartree–Fock_orbitals_[binding_eV,kinetic_eV,electrons]": [[13.3, 80.1, 1, "moved to the ionisation energy"], [13.7, 62.8, 2], [14.2, 64.5, 2], [14.7, 57.2, 1], [15.0, 61.4, 2], [15.5, 60.2, 2], [16.7, 65.8, 4], [17.1, 62.3, 1], [19.6, 53.1, 1], [20.4, 62.8, 5], [20.7, 52.9, 1], [21.0, 63.6, 1], [21.1, 53.7, 1], [23.1, 59.2, 1], [36.8, 81.4, 5], [37.5, 78.3, 3], [74.9, 60.6, 3], [76.5, 60.7, 3], [123.6, 46.3, 2], [562.9, 794.8, 8]], "BEB_cross_section_Å²": {"12 eV": 0.0426, "15 eV": 0.229, "20 eV": 1.37, "30 eV": 4.0, "50 eV": 6.85, "70 eV": 7.98, "100 eV": 8.44, "200 eV": 7.57, "500 eV": 4.9, "1000 eV": 3.1}, "its_peak": {"eV": 106, "Å²": 8.44}, "BEB_rate_coefficient_for_Maxwellian_electrons_m³_per_s": {"kT = 2 eV": {"value": 4.5e-17, "with_the_methods'_highest_and_lowest_ionisation_energies": [4.5e-17, 8e-17]}, "kT = 3 eV": {"value": 5.5e-16, "with_the_methods'_highest_and_lowest_ionisation_energies": [5.5e-16, 7.3e-16]}, "kT = 5 eV": {"value": 5.3e-15, "with_the_methods'_highest_and_lowest_ionisation_energies": [5.3e-15, 6e-15]}, "kT = 10 eV": {"value": 3.8e-14, "with_the_methods'_highest_and_lowest_ionisation_energies": [3.8e-14, 4e-14]}}, "on_G₀W₀'s_levels": {"G₀W₀_levels_[binding_eV,kinetic_eV,electrons,make-up]": [[10.0, 80.4, 1, "69% O 2p, 30% Ir 5d"], [12.4, 66.8, 3, "99% O 2p"], [12.7, 67.7, 1, "99% O 2p"], [13.2, 64.8, 3, "98% O 2p"], [13.7, 63.6, 4, "97% O 2p"], [14.0, 64.2, 1, "97% O 2p"], [15.2, 65.0, 2, "85% O 2p"], [17.3, 54.6, 1, "59% Ir 5d, 39% O 2p"], [17.7, 63.8, 5, "45% O 2p, 41% Ir 5d"], [18.0, 64.8, 1, "46% O 2p, 39% Ir 5d"], [18.2, 55.3, 3, "64% Ir 5d, 35% O 2p"], [30.6, 82.5, 6, "82% O 2s"], [31.2, 77.0, 2, "78% O 2s"], [67.2, 60.8, 6, "97% Ir 5p", "DFT's"], [110.5, 47.0, 2, "97% Ir 5s", "DFT's"], [525.8, 793.9, 8, "100% O 1s", "DFT's"]], "BEB_cross_section_Å²": {"12 eV": 0.0686, "15 eV": 0.665, "20 eV": 2.49, "30 eV": 5.68, "50 eV": 8.94, "70 eV": 10.1, "100 eV": 10.5, "200 eV": 9.16, "500 eV": 5.83, "1000 eV": 3.65}, "its_peak": {"eV": 98, "Å²": 10.5}, "BEB_rate_coefficient_for_Maxwellian_electrons_m³_per_s": {"kT = 2 eV": 9.7e-17, "kT = 3 eV": 1.1e-15, "kT = 5 eV": 8.8e-15, "kT = 10 eV": 5.6e-14}, "agreement": "Its first level, at 10.05 eV, is 5% below ωB97M-V's vertical ionisation energy without its spin–orbit shift. Its peak is 24% above that on Hartree–Fock's levels, and its rate at kT = 3 eV is 92% above theirs."}, "in_ωB97M-V": {"dipole_moment_D": 0.0, "mean_polarisability_Å³": 7.68}, "atoms_in_ωB97X-D3(BJ)_Å": "Ir 0.000 0.000 0.000; O 0.550 -1.357 -0.873; O 0.838 1.446 -0.333; O 0.235 -0.342 1.653; O -1.625 0.253 -0.448", "notes_on_the_results": {"doubts": ["ωB97M-V is 1.00 eV from CCSD(T) for the vertical ionisation energy, so the main value is unsure.", "CCSD(T) is unsure, since its triples move it by 0.97 eV for the vertical ionisation energy.", "The double hybrid lies 0.84 eV outside the other functionals' range for the vertical ionisation energy. Either side may be wrong, as where one determinant describes a species badly."]}, "run_times": ["ωB97X-D3(BJ) relaxations of a neutral species, with its vibrations, and its single points in four functionals and with spin–orbit coupling, and its ions at that structure, its Hartree–Fock orbitals and its dipole in small fields, in PySCF (5 atoms): 1,186 s on 4 vCPUs (AMD EPYC).", "ωB97X-D3(BJ) single points of a neutral and its cation, with the neutral's Hartree–Fock orbitals and G0W0 levels, in PySCF (5 atoms): 41 s on 4 vCPUs (AMD EPYC)."]}